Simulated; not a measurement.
{"formula": "Ag3BO3", "space_group": "R32", "property": "electric field gradients and quadrupole couplings", "method": {"name": "r²SCAN", "program": "dft", "known_error": "In our tests on 74 crystals, 83 quadrupole couplings of various elements lay typically 10% from the measured ones, and within 25% four times in five, though small ones can be far off."}, "notes": ["The gradients are for atoms at rest. Vzz is the tensor's principal value of largest size. A coupling is the size of eQVzz/h, for the isotope's tabulated quadrupole moment Q (Stone, IAEA, INDC(NDS)-0833, 2021).", "The remaining notes are on the crystal's structure and ground state.", "A real form can lie above another if it is made at high pressure or temperature. DFT can also misrank two forms, as r²SCAN puts rutile above anatase, and hcp Co above bcc.", "r²SCAN puts Cu's and Ag's filled d levels too high, so such a compound's gap is typically 0.8 to 1.5 eV too narrow, and can close."], "caution": "Some of these results are doubtful; see the notes after them.", "values": {"sites": {"Ag": {"Vzz_1e21_V_per_m2": -14.4, "asymmetry": 0.23}, "B": {"Vzz_1e21_V_per_m2": 2.63, "asymmetry": 0.0, "Vzz_axis": "along c", "isotope": "11B", "quadrupole_coupling_size_MHz": 2.58, "highest_NQR_line_MHz": 1.29}, "O": {"Vzz_1e21_V_per_m2": -6.03, "asymmetry": 0.39, "isotope": "17O", "quadrupole_coupling_size_MHz": 3.73, "highest_NQR_line_MHz": 1.09}}}, "structure": {"cell": {"a": 10.071, "c": 3.193}, "sites": [["Ag", "9d", 0.4883, 0, 0], ["B", "3a", 0, 0, 0], ["O", "9d", 0.8637, 0, 0]], "relaxed_in": "r²SCAN", "starting_structure": "a measured one from the Crystallography Open Database"}, "ground_state": {"method": "r²SCAN", "program": "dft", "energy_above_hull_meV_per_atom": 58, "magnetic_order": "none"}, "notes_on_the_results": {"notes": ["By Löwdin's projections, B's p orbital along the axis of Vzz holds 0.57 electrons, and the two across it 0.64 each on average. These counts move charge from anions to cations, so they compare only between sites with like neighbours, and to about 0.03 electron. In our tests an imbalance of under 0.2 electron followed the gradient poorly.", "At Ag and O, a coarser mesh of k-points may change the gradient by up to a quarter, or by 0.04 × 10²¹ V/m² where it is small.", "The remaining notes are on the crystal's structure and ground state.", "The crystal lies 58 meV per atom above another structure of this formula, a measured one (COD 1509894) in space group R-3c."]}, "run_times": {"this_property": ["r²SCAN single point with electric field gradients (7 atoms, 4,394 k-points): 13 s on 16 vCPUs (AMD EPYC).", "r²SCAN single point with electric field gradients (7 atoms, 2,500 k-points): 37 s on 4 vCPUs (AMD EPYC).", "r²SCAN single point (7 atoms, 1,024 k-points): 20 s on 4 vCPUs (AMD EPYC).", "Together these used 7.3 vCPU-minutes."]}}